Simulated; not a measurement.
{"formula": "In2Si2O7", "space_group": "C2/m", "property": "effective masses", "method": {"name": "r²SCAN without spin–orbit coupling or phonons, as the bare bands' conductivity masses, averaged over each edge's carriers at 300 K", "program": "The DFT code and BoltzTraP2 26.3.1"}, "notes": ["A carrier's mass is the harmonic mean over directions.", "The distance to the next band is the least at one k-point, among the states within 0.1 eV of the edge.", "Coordinates of k are in the reciprocal axes of the conventional cell.", "The remaining notes are on the crystal's structure and ground state.", "The gap in r²SCAN is typically 20 to 30% too narrow, by our tests."], "caution": "Some of these results are doubtful; see the notes after them.", "values": {"electron_mass_mₑ": 0.39, "electron_masses_by_direction_mₑ": {"along b": 0.37, "at 16° from the normal to the bc plane": 0.37, "at 16° from c": 0.43}, "electron_density_of_states_mass_mₑ": 0.38, "effective_density_of_conduction_states_at_300_K_per_cm3": 5.9e+18, "conduction_bottom_at": "Γ", "distance_to_the_next_conduction_band_eV": 3.39, "hole_mass_mₑ": 5.7, "hole_masses_by_direction_mₑ": {"at 2° from a": 2.5, "at 2° from the normal to the ab plane": 13, "along b": 20}, "hole_density_of_states_mass_mₑ": 14, "effective_density_of_valence_states_at_300_K_per_cm3": 1.3e+21, "valence_top_at": "Γ", "distance_to_the_next_valence_band_eV": 0.0}, "structure": {"cell": {"a": 6.65, "b": 8.634, "c": 4.711, "beta": 102.82}, "sites": [["In", "4g", 0, 0.3078, 0], ["Si", "4i", 0.2201, 0, 0.4101], ["O", "2c", 0, 0, 0.5], ["O", "4i", 0.3897, 0, 0.7171], ["O", "8j", 0.2349, 0.1558, 0.2186]], "relaxed_in": "r²SCAN", "starting_structure": "a measured one from the Crystallography Open Database"}, "ground_state": {"method": "r²SCAN", "program": "dft", "energy_above_hull_meV_per_atom": 0, "magnetic_order": "none"}, "notes_on_the_results": {"notes": ["HSE06 puts the valence top at zone-boundary point k = (0, 0, 0.5), so the holes' masses may differ from these."], "on_the_method": {"known_error": "We have no test on bands as narrow as its holes', whose masses depend strongly on the functional, and whose real carriers often hop as small polarons, while in our tests the electrons' masses of 12 semiconductors were 8% off HSE06's."}}, "run_times": {"this_property": ["r²SCAN single point with band energies (11 atoms, 80 k-points, bands at 125 k-points): 16 s on 4 vCPUs (Intel Xeon).", "r²SCAN single point with band energies, 4 runs (11 atoms, 80 k-points): from 6 s (bands at 263 k-points) to 11 s (bands at 320 k-points) on 16 vCPUs, summing to 36 s.", "BoltzTraP2, band interpolation and Boltzmann transport (11 atoms, 5 bands, 659 irreducible k-points): 15 s on 4 vCPUs (AMD EPYC).", "Together these used 12 vCPU-minutes."]}}